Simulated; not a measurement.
{"formula": "BaSn3O4", "space_group": "P-62c", "property": "surface energy and band edges", "of": {"face": "(2 1 -3 0)", "terminations": ["Sn, with Sn at 0.41 Å, SnO2 (out of Sn2O2) at 1.09 Å and 2 O at 1.31 Å beneath it as cut", "Sn (out of Sn2O2), with Sn at 0.87 Å and BaO at 1.19 Å beneath it as cut"]}, "method": {"name": "r²SCAN on a slab, with HSE06 for the band edges that are marked so", "program": "dft", "known_error": "In our tests on ten faces, ionisation energies were on average 0.4 eV off in HSE06 and 0.8 in r²SCAN, and up to 1.1 and 1.7 too low (MgO), and seven faces' affinities 0.3 and 0.4 eV off on average, and up to 0.9 and 1.2; the surface energy is untested."}, "notes": ["The band edges are the crystal's own, and leave out the face's states in the gap, which either side may hold.", "The cut isn't flat, but goes round some atoms.", "The cut breaks 4.8 Ba–O (2.84 Å) and 2.4 Sn–O (2.14 Å) bonds per nm², for the two new faces together.", "The slab's two sides differ, so its energy and stress are their means, and any pair of numbers is in the order of the terminations.", "The slab is bare and stoichiometric. A learned potential (PET-OMat) chose its cut and starting positions, from which r²SCAN relaxed it, with its middle held. A reconstruction may have been missed.", "The values leave out spin–orbit coupling.", "The remaining notes are on the crystal's structure and ground state.", "The gap in r²SCAN is typically 20 to 30% too narrow, by our tests."], "structure": {"cell": {"a": 7.706, "c": 6.069}, "sites": [["Ba", "2c", "1/3", "2/3", 0.25], ["Sn", "6h", 0.3464, 0.162, 0.25], ["O", "2d", "2/3", "1/3", 0.25], ["O", "6g", 0.3832, 0, 0]], "relaxed_in": "r²SCAN", "starting_structure": "a calculated one, made by putting other elements into a structure from the Materials Project or the Crystallography Open Database and relaxing it with the learned potential PET-OMat", "slab": {"atoms": 112, "thickness_A": 17.7, "surface_cell": {"a": 6.07, "b": 20.39, "gamma": 90.0}}}, "values": {"mean_surface_energy_J_per_m2": 0.44, "ionisation_energy_eV": [5.09, 4.38], "electron_affinity_eV": [2.92, 2.2], "ionisation_energy_hse06_eV": [5.32, 4.61], "electron_affinity_hse06_eV": [2.75, 2.05], "empty_surface_states_below_conduction_bottom_eV": 0.45, "mean_tensile_surface_stress_averaged_over_directions_N_per_m": 0.0, "outer_atoms_move_out_from_slab_middle_A": [{"Sn": 0.0}, {"Sn": -0.34}]}, "ground_state": {"method": "r²SCAN", "program": "dft", "energy_above_hull_meV_per_atom": 33, "magnetic_order": "none"}, "notes_on_the_results": {"notes": ["Another cut of this face gives 0.45 J/m², as the mean of its two sides."]}, "run_times": {"this_property": ["The learned potential PET-OMat, first guess at the structure, which DFT may not use (16 atoms): 9 s on 4 vCPUs (Intel Xeon).", "The learned potential PET-OMat, screening and relaxations of candidate slabs, 3 runs (at most 128 atoms): from 1.7 min (1 face) to 4.4 min (12 faces) on 16 vCPUs, summing to 8.8 min.", "r²SCAN single point, 13 runs: from 12 s (16 atoms, 56 k-points) to 9.4 min (80 atoms, 4 k-points, cell with vacuum) on 4 vCPUs, summing to 32 min.", "r²SCAN single point, 8 runs (cell with vacuum): from 27 s (48 atoms, 8 k-points) to 1.7 min (112 atoms, 4 k-points) on 16 vCPUs (AMD EPYC), summing to 7.5 min.", "r²SCAN relaxation in a fixed cell, 3 runs (cell with vacuum): from 87 s (48 atoms, 9 k-points, 6 steps) to 6.8 min (80 atoms, 3 k-points, 8 steps) on 4 vCPUs (Intel Xeon), summing to 10 min.", "r²SCAN relaxation in a fixed cell, 6 runs (cell with vacuum): from 41 s (48 atoms, 6 k-points, 8 steps) to 2.9 min (112 atoms, 3 k-points, 6 steps) on 16 vCPUs (AMD EPYC), summing to 9.8 min.", "r²SCAN relaxation in a fixed cell (80 atoms, 3 k-points, cell with vacuum, 7 steps): 6 s on one H100 GPU.", "r²SCAN single point with band energies, 2 runs: 5 s (16 atoms, 36 k-points, bands at 1 k-point) and 4.5 min (48 atoms, 12 k-points, bands at 16 k-points, cell with vacuum) on 4 vCPUs.", "r²SCAN single point with band energies, 2 runs (112 atoms, 4 k-points, bands at 10 k-points, cell with vacuum): 3.3 to 3.6 min each on 16 vCPUs (AMD EPYC).", "HSE06 single point (16 atoms, 36 k-points): 22 s on 16 vCPUs (AMD EPYC).", "HSE06 single point (32 atoms, 4 k-points, cell with vacuum): 9.5 min on 16 vCPUs (AMD EPYC).", "r²SCAN single point with band energies, 2 runs (80 atoms, 8 k-points, bands at 14 k-points, cell with vacuum): 1.7 to 2.6 min each on 16 vCPUs (AMD EPYC).", "r²SCAN single point, 2 runs (48 atoms, 2 k-points, cell with vacuum): 30 to 36 s each on 4 vCPUs (AMD EPYC).", "HSE06 single point, 4 runs (2 k-points, cell with vacuum): from 39 s (48 atoms) to 2.6 min (80 atoms) on 16 vCPUs (AMD EPYC), summing to 6.2 min.", "Together these used 17 vCPU-hours and 6 s of an H100.", "These runs were for 5 cuts of its faces together."]}}